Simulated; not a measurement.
{"formula": "Ba5Sr5Mg2", "space_group": "C2/m", "property": "orbital make-up of the electronic states", "method": {"name": "r²SCAN, with Löwdin's projections of the states", "program": "our DFT code", "known_error": "In our tests on 61 crystals, our DFT code and VASP agreed within 0.05 eV on a centre and 1 point on a share nine times in ten, but another choice of orbitals often changes a share by 10 to 60% of itself, and typically moves a centre by 0.1 eV, or by 0.3 for an early metal's d and 0.7 for a metal's p."}, "notes": ["Our DFT code projects the states on free atoms' orbitals, made orthogonal by Löwdin's method, and our own script averages over energy, so counts and shares are approximate.", "A shell's centre is the mean energy of the middle 80% of its filled states, over all its element's atoms, and its marks are the means around their 10% and 90% points. Its count includes its share of the bonds, so a formally empty shell has one too.", "Energies are from the Fermi level, and states are counted down to −17 eV. A shell may have gaps between its marks, so its centre is a mean and needn't be a level. Weight in a distant band can pull a mark far out, and the centre too.", "Densities of states are of both spins, and are converged to about 5%, except beside narrow peaks and in dips. Those at the Fermi level are averaged over about 0.1 eV, so beside a steep edge they take in its tail.", "The rest of the states lies in shells that aren't named, such as most elements' outer s, or in no orbital, as between the atoms. Most metals' empty p shells aren't projected on, so their neighbours' counts and shares take in part of that weight.", "The empty d shells of Ba and Sr are projected on for the shares, and not for the counts.", "The d shells of Ba and Sr are wide enough to take in part of the neighbours' states, so their weight at the Fermi level can be too high.", "These states are calculated without spin–orbit coupling, which would split Ba 5p."], "caution": "The crystal's structure or ground state is in some doubt; see the notes after the results.", "values": {"filled_shells": {"Ba 5p": {"electrons_per_atom": 6.0, "centre_eV": -14.65, "lower_mark_eV": -14.9, "upper_mark_eV": -14.5}}, "states_at_the_fermi_level_per_eV_per_atom": 1.14, "mean_states_per_eV_per_atom_in_ranges_from_the_fermi_level": {"−1.5 to 0 eV": 0.86, "−0.3 to 0 eV": 1.03, "0 to 0.3 eV": 1.26, "0 to 1.5 eV": 1.54}, "shares_at_the_fermi_level_percent": {"Ba 5d": 46, "Sr 4d": 32, "the rest": 22}, "states_at_the_fermi_level_per_eV_per_atom_of_its_element": {"Ba 5d": 1.27, "Sr 4d": 0.88}}, "structure": {"cell": {"a": 18.871, "b": 6.332, "c": 12.516, "beta": 120.22}, "sites": [["Ba", "2a", 0, 0, 0], ["Ba", "4i", 0.1128, 0, 0.8028], ["Ba", "4i", 0.1636, 0, 0.4975], ["Sr", "2d", 0, 0.5, 0.5], ["Sr", "4i", 0.2455, 0, 0.2029], ["Sr", "4i", 0.4251, 0, 0.7782], ["Mg", "4i", 0.3508, 0, 0.9945]], "relaxed_in": "r²SCAN", "starting_structure": "a calculated one from the Alexandria database"}, "ground_state": {"method": "r²SCAN", "program": "our DFT code", "energy_above_hull_meV_per_atom": 57, "magnetic_order": "antiferromagnetic"}, "notes_on_the_results": {"notes": ["Within 1.5 eV of the Fermi level the density of states, per eV and atom and averaged over about 0.1 eV, is highest (1.85) at +1.35 eV. Within 1.5 eV of the Fermi level it is lowest (0.59) at −1.40 eV.", "The remaining notes are on the crystal's structure and ground state.", "Only some starts reach its moments, and DFT often gives such a metal moments that the real one lacks, so this one's may not be real.", "In its magnetic order, a distortion strains the crystal by up to 0.5% and shifts atoms by up to 0.03 Å, which is averaged out in the structure that is given."]}, "run_times": {"this_property": ["Our DFT code, r²SCAN single point with density of states, with its SCF unconverged, 2 runs (24 atoms, 48 k-points, 288-point k-mesh for the density of states, spin-polarised): 12 to 13 min each on 16 vCPUs (AMD EPYC).", "Our DFT code, r²SCAN single point with density of states, 2 runs (24 atoms, 48 k-points, 288-point k-mesh for the density of states, spin-polarised): 18 to 20 min each on 32 vCPUs (AMD EPYC).", "Together these used 27 vCPU-hours.", "Of these, the runs added for the analysis of the shells (methods run: r²SCAN) used 13 vCPU-hours.", "Of these, the runs added for the analysis of the Fermi level (methods run: r²SCAN) used 14 vCPU-hours.", "A calculation may also rest on runs that weren't added for it."]}}